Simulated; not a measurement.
{"formula": "Hf4GaN2", "space_group": "Cmcm", "property": "Bader charges", "method": {"name": "r²SCAN, with Bader's analysis of the density", "program": "our DFT code", "known_error": "In our tests on over 100 crystals, our DFT code's and VASP's mean charges of an element differed by 0.01 e in the median, and by about 0.3 e at most, in perchlorates, where our DFT code's match a calculation with all the electrons."}, "notes": ["Sites are numbered by element in the order of the structure's list, and are given only where an element's atoms differ by 0.05 e or more.", "A Bader charge is not an oxidation state: in a salt it's usually smaller, and in an alloy it also counts how the atoms share the space.", "Our own script averages the atoms' charges, and gives any maximum of the density on a bond between two like atoms of a non-metal or metalloid to those atoms.", "Electrons between the atoms, as in an electride, count as an atom's unless the density has a maximum there.", "The values leave out spin–orbit coupling."], "structure": {"cell": {"a": 3.334, "b": 11.041, "c": 11.367}, "sites": [["Hf", "4a", 0, 0, 0], ["Hf", "4c", 0, 0.4208, 0.25], ["Hf", "8f", 0, 0.2626, 0.6069], ["Ga", "4c", 0, 0.108, 0.25], ["N", "8f", 0, 0.3668, 0.0617]], "relaxed_in": "r²SCAN", "starting_structure": "a calculated one from the Alexandria database"}, "values": {"mean_charges_e": {"Hf": 1.44, "Ga": -1.74, "N": -2.01}, "charges_of_unlike_sites_e": {"Hf1": 1.73, "Hf2": 1.12, "Hf3": 1.45}, "mean_basin_volumes_Å3": {"Hf": 14.3, "Ga": 22.5, "N": 12.4}}, "ground_state": {"method": "r²SCAN", "program": "our DFT code", "energy_above_hull_meV_per_atom": 51, "magnetic_order": "none"}, "run_times": {"this_property": ["Our DFT code, r²SCAN single point with Bader charges (14 atoms, 450 k-points): 27 s on 16 vCPUs (AMD EPYC)."]}}